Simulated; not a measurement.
{"step": "Si2H6* + Cl* → SiH3SiH2* + HCl*", "face": "CoSi₂(111)", "about": "Part of a network of reactions for the thermal atomic layer deposition of CoSi2 on itself. The slab was cut from the crystal at rev-vdW-DF2's lattice (a = 5.349 Å), and is 10.7 Å thick, with its lowest 50% of atoms held and Si outermost. In rev-vdW-DF2 it had the lowest surface energy of 18 endings of 9 low-index faces that aren't polar, each in its smallest cell, at chemical potentials midway between those of the film's equilibria with its two neighbouring solids. In rev-vdW-DF2's tests of this slab with Cl, CO and an adatom, a finer k-mesh than the energies' moved an energy of adsorption by up to 0.02 eV (1.6%), a wider cell (where the site was the same) by 0.01 eV (1.2%), and more held layers by 0.09 eV (7.5%), where the percentages are of those energies' mean size.", "method": "Plane-wave PAW DFT in our DFT code. rev-vdW-DF2 made the structures and vibrations, from starts that learned potentials proposed, and r²SCAN+rVV10, optB88-vdW and RPBE are single points on those structures. optB88-vdW is close kin to rev-vdW-DF2, so their agreement shows little, and RPBE has no dispersion, so it binds large fragments too weakly. A star marks what is adsorbed. Each fragment is alone in its cell on a clean face, where a film that grows is crowded and rough. Energies are electronic, with no zero-point energy unless they say so. The slab is Co36Si72, with its lowest 54 atoms held, in a cell of 1.12 nm² by 30 Å, with a dipole correction. Its k-mesh is 2×2 shifted for structures and 3×3 shifted for energies, which are extrapolated from a Gaussian smearing of 0.2 eV. Each energy had a search for lower electronic states. rev-vdW-DF2's also tested for a magnet, and the other methods have spin only where it found one. Wavenumbers are with the slab held still, so by the reduced mass the stretch of a bond to one of its atoms is too low, by up to about half where that atom is much the lighter. Reactants and products are each at their lowest found, and apart, from runs that aren't among those timed here. For a metal complex that any cycle doses, a whole silane, H2, O2, O3 and N2O, that is only among the forms in which it lands from the gas. Atoms count as bonded within 1.22 times the sum of their covalent radii plus 0.1 Å, and hollows of different stacking aren't told apart.", "search": "The learned potential PET-MAD began 36 scans and 80 guesses with the bonds half made, and refined the lowest, which it also tried at 24 other places. Another learned potential climbed from 32 copies of the lowest tops. DFT tried 2 of the lowest paths, and a lower one may exist. Moves between sites and conformers are taken to be faster than the step. One calculator jumped between all these structures, which is the likely cause of any warning on its trajectory's energy.", "known_errors": ["Against 15 barriers of small molecules on Ru, Rh, Ir and NiAl, derived from measurements (three are those of functionals that match molecular beams, one of them RPBE), the mean absolute error was 0.41 eV (46% of the mean size) in rev-vdW-DF2, 0.50 (55%) in r²SCAN+rVV10, 0.35 (39%) in optB88-vdW and 0.16 (18%) in RPBE. On average rev-vdW-DF2 put the 7 from the gas 0.56 eV (77%) too low, the 5 splittings on the surface 0.29 eV (31%) too low and the 3 recombinations 0.28 eV (22%) too high. In rev-vdW-DF2, 29 differences between them of over 0.2 eV (0.87 on average) were 58% off, and 86% had the right sign. So rev-vdW-DF2 missed our pass mark (0.2 eV and 25%, with differences under 50% off and 85% right in sign). RPBE met it. Trends between faces are barely tested. No measured case had a halogen, a precursor or a large ligand, or was on Mo or a silicide.", "A random 162 steps were searched again on PET-MAD alone, about three times as hard and from another seed. In rev-vdW-DF2 its top was over 0.1 eV lower (about 14% of a typical barrier) in 24, and that much higher in 11. Only 10 of the lower ones were converged saddles that lead to the products, and those were at most 0.5 eV lower.", "As a test of the program alone, VASP made r²SCAN+rVV10 single points on the same structures for 1099 steps of smaller fragments without spin. Its barriers differed from our DFT code's by a mean 0.004 eV (0.6% of their mean size), and by at most 0.03."], "outcome": "The top is a saddle that was converged on DFT's forces, with a negative curvature along its mode. DFT relaxations from its two sides gave the structures before and after it. Those could stop at 0.05 eV/Å, so either may be a shelf and no true minimum. It's the highest point of a path of several stages, not all of which DFT followed.", "top_above_the_reactants_eV": {"r²SCAN+rVV10": 0.76, "optB88-vdW": 1.01, "RPBE": 0.98}, "reaction_energy_eV": {"rev-vdW-DF2": -0.36, "r²SCAN+rVV10": -0.63, "optB88-vdW": -0.05, "RPBE": -0.3, "range": "0.58 eV, 173% of their mean size (0.58 eV without RPBE)", "signs": "agree"}, "rates": {"about": "By transition-state theory, at kT/h over the highest in free energy of the top and the two sides, with no tunnelling, diffusion or count of equivalent paths. Where two fragments meet, a constant is per site, and is to be multiplied by both coverages. The adsorbate's atoms vibrate harmonically on a rigid slab, with imaginary modes and those under 50 cm⁻¹ raised to that, which understates the entropy of what is loosely bound.", "°C": [200, 300, 400], "forward": {"rev-vdW-DF2_zero_point_change_to_the_top_eV": -0.14, "rev-vdW-DF2_prefactor_over_the_top_at_300_°C_per_s": "3.8e+11", "log10_rate_constant_per_s": {"rev-vdW-DF2": [4.4, 5.7, 6.6], "r²SCAN+rVV10": [5.0, 6.2, 7.0], "optB88-vdW": [2.3, 4.0, 5.1], "RPBE": [2.6, 4.2, 5.3], "range": [2.7, 2.2, 1.9], "range_without_RPBE": [2.7, 2.2, 1.9]}}, "backward": {"rev-vdW-DF2_zero_point_change_to_the_top_eV": -0.07, "rev-vdW-DF2_prefactor_over_the_top_at_300_°C_per_s": "1.7e+12", "log10_rate_constant_per_s": {"rev-vdW-DF2": [0.6, 2.6, 4.1], "r²SCAN+rVV10": [-1.8, 0.7, 2.4], "optB88-vdW": [1.8, 3.6, 4.9], "RPBE": [-0.7, 1.6, 3.2], "range": [3.6, 2.9, 2.5], "range_without_RPBE": [3.6, 2.9, 2.5]}}}, "in_rev-vdW-DF2": {"apart": {"Si2H6*": "no bond to the slab", "Cl*": "Cl to 1 Co and 1 Si", "HCl*": "no bond to the slab", "SiH3SiH2*": "Si to 1 Co and 1 Si (×2); H to 1 Co and 1 Si"}, "along_the_path": {"before": {"eV_against_the_top_on_the_structures_mesh": -1.08, "parting_Si1–H3_Å": 1.5, "forming_H3–Cl9_Å": 2.82, "bonded": "Si to 1 Co and 1 Si; H to 1 Co and 1 Si; Cl to 1 Si"}, "top": {"eV_against_the_top_on_the_structures_mesh": 0.0, "parting_Si1–H3_Å": 1.95, "forming_H3–Cl9_Å": 1.53, "bonded": "Si to 1 Co and 1 Si; H to 1 Co and 1 Si; Cl to 1 Si"}, "after": {"eV_against_the_top_on_the_structures_mesh": -0.6, "parting_Si1–H3_Å": 3.44, "forming_H3–Cl9_Å": 1.32, "bonded": "Si to 1 Co and 1 Si; H to 1 Co"}}, "at_the_top": {"bonds_to_the_slab_Å": {"Si1–Si(s)": [2.38], "Si1–Co(s)": [2.43], "H2–Co(s)": [1.57], "H2–Si(s)": [1.84], "Cl9–Si(s)": [2.54]}, "own_bonds_Å": {"Si1–H2": 1.87, "Si1–H4": 1.5, "Si1–Si5": 2.37, "Si5–H6": 1.49, "Si5–H7": 1.49, "Si5–H8": 1.5, "H3–Cl9": 1.53}, "bader_charge_e": -0.42, "bader_charges_e": {"Si1": 0.73, "H2": -0.37, "H3": 0.15, "H4": -0.62, "Si5": 2.03, "H6": -0.64, "H7": -0.64, "H8": -0.64, "Cl9": -0.42}, "work_function_eV": {"clean": 5.15, "with_it": 4.91}, "d_band_centre_of_the_bonded_atoms_when_clean_eV": -1.26, "largest_move_of_a_slab_atom_Å": 0.29, "wavenumbers_cm-1": "707i 47 56 77 105 127 161 176 211 288 425 450 470 491 556 609 711 787 810 819 900 904 1553 2076 2138 2154 2174", "structure_Å": "Si1 0.00 0.00 1.88; H2 -0.72 -1.46 0.95; H3 1.47 1.26 2.09; H4 -1.33 0.19 2.55; Si5 1.24 -1.35 3.38; H6 1.20 -0.67 4.71; H7 2.65 -1.55 2.95; H8 0.54 -2.67 3.48; Cl9 2.89 1.72 2.41; Co(s) -0.21 -0.83 -0.40; Si(s) -0.14 1.50 0.04; Si(s) -2.21 -1.96 -0.01; Si(s) 3.58 1.42 -0.01"}}, "notes": ["Si2H6* is taken as it lands from the gas, with no full bond from its Si to the slab. A form with one may be much lower, and may be the one in which it lands on another face."], "doubts": ["Some of these results are doubtful; see the notes after them."], "notes_on_the_results": {"doubts": ["SiH3SiH2* is 0.34 eV higher in rev-vdW-DF2 in the lowest pose found with no bond past the usual limit.", "The minimum just before the top, with the reactants side by side, lies 0.28 eV below them apart, so the barrier from there is that much higher."]}, "run_times": ["a search for a fragment's poses with the learned potential PET-MAD (116 atoms): 354 s on 16 vCPUs (AMD EPYC).", "a search for a step's saddles with the learned potential PET-MAD (117 atoms): 6,601 s on 16 vCPUs (AMD EPYC).", "rev-vdW-DF2 search for a saddle and its ends in our DFT code, with the learned potential PET-MAD choosing the steps, 2 runs (117 atoms): 406 to 4,097 s each on 16 vCPUs (AMD EPYC).", "rev-vdW-DF2 relaxation of a slab in our DFT code (108 atoms): 32 s on 16 vCPUs (AMD EPYC).", "rev-vdW-DF2 single point on a slab in our DFT code, with a search for lower electronic states, 3 runs (108 to 117 atoms): 27 to 418 s each on 16 vCPUs (AMD EPYC).", "r²SCAN+rVV10 single point on a slab in our DFT code, with a search for lower electronic states, 2 runs (108 to 117 atoms): 159 to 266 s each on 16 vCPUs (AMD EPYC).", "optB88-vdW single point on a slab in our DFT code, with a search for lower electronic states, 2 runs (108 to 117 atoms): 43 to 74 s each on 16 vCPUs (AMD EPYC).", "RPBE single point on a slab in our DFT code, with a search for lower electronic states, 2 runs (108 to 117 atoms): 38 to 59 s each on 16 vCPUs (AMD EPYC).", "searches for saddles and their ends with a learned potential, and not DFT (117 atoms): 9 s on one shared H100.", "rev-vdW-DF2 force constants of an adsorbate by finite differences in our DFT code, 2 runs (117 atoms): 436 to 450 s each on 16 vCPUs (AMD EPYC)."]}